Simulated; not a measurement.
{"formula": "KNbO3", "space_group": "Pm-3m", "property": "relaxed structure and ground state", "method": {"name": "rVV10", "program": "VASP 6.6.1", "in_general": "The crystal is relaxed with density functional theory in VASP, a plane-wave PAW code, using rVV10, a nonlocal van der Waals functional, with spin. DFT starts from a learned potential's guess (PET-MAD or PET-OMat) where that lies near the starting structure, and from the starting structure too where the guess goes far. A few collinear magnetic orders are tried wherever a moment survives, and the relaxation keeps the starting symmetry unless such an order lowers it. All this is at 0 K, for perfectly ordered crystals, without zero-point energy, spin–orbit coupling or a Hubbard U. VASP gives the energies, forces and stresses, and our own optimiser moves the atoms and the cell, with the stress corrected for the finite cutoff."}, "values": {"volume_Å3_per_atom": 13.16, "density_g_per_cm3": 4.54, "formation_energy_eV_per_atom": -2.759, "band_gap_eV": 1.53, "least_direct_gap_eV": 2.19, "magnetic_order": "none"}, "structure": {"cell": {"a": 4.037}, "sites": [["K", "1a", 0, 0, 0], ["Nb", "1b", 0.5, 0.5, 0.5], ["O", "3c", 0, 0.5, 0.5]], "relaxed_in": "rVV10", "starting_structure": "a calculated one from the Materials Project", "before_relaxation": {"space_group": "Pm-3m", "cell": {"a": 4.09}, "sites": [["K", "1a", 0, 0, 0], ["Nb", "1b", 0.5, 0.5, 0.5], ["O", "3c", 0, 0.5, 0.5]]}}, "measured": ["Measured at an unlisted temperature, in space group Amm2: a = 3.971 Å, b = 5.697 Å and c = 5.720 Å (Katz and Megaw, Acta Crystallographica, 1967; COD 2310011). The relaxed volume is 1.7% larger. The relaxed crystal is more symmetric than the measured one: its cell's shape differs by strains of up to 1.1%, and its atoms are displaced by up to 0.12 Å."], "notes_on_the_results": {"notes": ["Relaxed KNbO₃: space group Pm-3m, 5 atoms in the primitive cell, 13.16 Å³ per atom, 4.54 g/cm³", "Neighbours: K has 12 O at 2.85 Å [KO₁₂ cuboctahedron]. Nb has 6 O at 2.02 Å [NbO₆ octahedron]. O has 2 Nb at 2.02 Å (180° apart) and 4 K at 2.85 Å. The shortest K–Nb distance is 3.50 Å.", "Formation energy: −2.759 eV per atom, from bcc K (space group Im-3m), bcc Nb (space group Im-3m) and O₂ molecules.", "Magnetism: no moments survive from a start with parallel spins.", "Band gap (rVV10): 1.53 eV, indirect, from R to Γ. The least direct gap is 2.19 eV, at Γ."]}, "run_times": {"this_calculation": ["The learned potential PET-MAD, first guess at the structure, which DFT may not use (5 atoms): 11 s on 4 vCPUs (AMD EPYC).", "VASP, rVV10 single point, 2 runs (5 atoms): 19 s (5×5×5 k-mesh, spin-polarised, light settings) and 23 s (500 k-points) on 16 vCPUs.", "The learned potential PET-OMat, finite-difference Hessian to precondition DFT's relaxation (5 atoms): 12 s on 4 vCPUs (AMD EPYC).", "VASP, rVV10 relaxation (5 atoms, 5×5×5 k-mesh, 3 steps): 31 s on 16 vCPUs (AMD EPYC).", "VASP, rVV10 single point with band energies (5 atoms, 128 k-points, bands at 49 k-points): 23 s on 16 vCPUs (AMD EPYC).", "Together these used 27 vCPU-minutes."]}}